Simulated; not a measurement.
{"formula": "Cu5Zn8", "space_group": "I-43m", "property": "optical response and colour of a metal", "method": {"name": "r²SCAN", "program": "dft", "known_error": "In our tests on 21 metals, its reflectance near 633 nm missed the measured one by 4 percentage points in the median, but by 19 to 28 in copper, TiN and AuAl₂, and in an earlier test by 38 in VN."}, "notes": ["The spectrum is that of independent particles, without local fields or spin–orbit coupling. The free electrons' damping isn't calculated, but taken as 0.1 eV. The transitions between bands are smeared by 0.1 eV, and their lifetimes, which would smooth peaks and dips, are left out.", "A reflectance is a flat surface's at normal incidence, and the colour is that of its mirror reflection in daylight. They and ε are means over polarisations. The film is free-standing and has that mean ε, and the sunlight is AM1.5G. The sphere is far smaller than the wavelength, and a value for a range is a mean over photon energy. The dip is the lowest clear local minimum from 390 to 750 nm, and its place is only rough.", "r²SCAN puts the filled d bands of Cu too high, so any transitions from them begin too low, in a true metal by some tenths of an eV.", "The lowest plasmon is taken as the first energy at which ε₁ rises through zero with an ε₂ under 2, or under 5 if that zero is sharp. The strongest peak of energy loss can lie far higher. Over 8 eV ε₁ often grazes zero, so the plasmon can be many eV wide, and another zero could have counted. Its energy hasn't been tested against measurement."], "structure": {"cell": {"a": 8.737}, "sites": [["Cu", "8c", 0.1723, 0.1723, 0.1723], ["Cu", "12e", 0.356, 0, 0], ["Zn", "8c", 0.3907, 0.3907, 0.3907], ["Zn", "24g", 0.1867, 0.1867, 0.4654]], "relaxed_in": "r²SCAN", "starting_structure": "a measured one from the Crystallography Open Database"}, "values": {"unscreened_plasma_energy_of_free_electrons_eV": 6.07, "lowest_plasmon_eV": 13.66, "interband_onset_eV": null, "reflectance_percent": {"450 nm": 66, "550 nm": 65, "633 nm": 72, "650 nm": 73}, "permittivity_at_633_nm": {"ε1": -17, "ε2": 25}, "dip_in_reflectance": {"wavelength_nm": 530, "reflectance_percent": 64}, "interband_ε2": {"0.5 eV": 20, "0.75 eV": 20, "1 eV": 31, "1.25 eV": 55, "1.5 eV": 67, "2 eV": 24, "3 eV": 17, "5 eV": 5.3}, "plasmonic_quality_−ε1/ε2_at_633_nm": 0.68, "colour_CIELAB": {"L*": 85, "a*": 4, "b*": 1, "C*": 4}, "sunlight_absorbed_by_an_opaque_piece_percent": 30, "daylight_through_a_10_nm_film_percent": 17, "absorption_of_a_small_sphere_in_water_um2_per_um3": {"400 to 700 nm": 11, "700 to 1350 nm": 2.5}, "mean_interband_ε2_from_800_to_2500_nm": 39}, "ground_state": {"method": "r²SCAN", "program": "dft", "energy_above_hull_meV_per_atom": 0, "magnetic_order": "none"}, "notes_on_the_results": {"notes": ["The mean ε₁ first rises through zero at 0.90 eV, but with an ε₂ of 32 that is too damped to count as a plasmon. The lowest zero that is sharp, or has little loss, is the plasmon at 13.66 eV.", "Up to 8 eV, the mean ε₂ of the transitions between bands has a local peak of 72 at 1.4 eV. It is already over 1 at 0.3 eV, the lowest energy that is looked at, so no onset is given. A clear window, in which it stays under 1 just above the plasmon, is looked for only where the plasmon lies under 5 eV.", "The absorption of a small sphere of it in water has no strong, clear peak between 0.5 and 5 eV, but rises to 95 μm² per μm³ by 5 eV. The sphere's plasmon needs ε₁ near −3.5 and a small ε₂."]}, "run_times": {"this_property": ["r²SCAN single point with independent-particle optics (26 atoms, 6×6×6 k-mesh, 105 empty bands): 51 min on 4 vCPUs (AMD EPYC)."]}}